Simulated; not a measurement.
{"formula": "La3Zn2Ga3", "space_group": "Cmcm", "property": "relaxed structure and formation energy", "method": {"name": "r²SCAN", "program": "dft", "known_error": "On alloys and other crystals with few anions or none in our tests, it missed measured formation enthalpies by 0.05 eV per atom and volumes by 1.5% on average. Its competing phases and elements may have used any of our builds. Put on one zero, their energies agreed within 0.13 meV per atom in nine of ten, but about one magnetic run in fifty ended in another state."}, "notes": ["The hull is built from a list of measured and predicted phases of these elements, in the same method. Most of those were relaxed by a learned potential and then loosely by DFT, which in a few left the potential's cell as it was.", "The states at the Fermi level are averaged over about 0.1 eV.", "A label such as La1 counts that element's sites, in the structure's order.", "The formation energy is relative to double hcp La, hcp Zn and α-Ga.", "Our list of phases has no other structure of this formula, so none was compared."], "values": {"formation_energy_eV_per_atom": -0.625, "energy_above_hull_meV_per_atom": 17, "cohesive_energy_eV_per_atom": 3.53, "band_gap_eV": 0.0, "states_at_fermi_level_per_eV_per_atom": 0.26, "unenhanced_sommerfeld_coefficient_mJ_per_K2_per_mol_of_atoms": 0.61, "density_g_per_cm3": 6.59, "volume_Å3_per_atom": 23.83, "magnetic_order": "none", "dimensions_of_bonding": 3, "is_polar": false, "nearest_neighbours_Å": {"Ga–Ga": 2.62, "Zn–Ga": 2.66, "La–Zn": 3.14, "La–Ga": 3.17}, "neighbours": {"La1": "5 Ga (2 at 3.19, 1 at 3.20 and 2 at 3.25 Å), 4 Zn at 3.39 Å and 6 La (2 at 3.72 and 4 at 4.00 Å)", "La2": "4 Zn (2 at 3.14, 1 at 3.23 and 1 at 3.28 Å), 7 Ga at 3.17 to 3.47 Å and 4 La (1 at 3.72, 1 at 3.98 and 2 at 4.00 Å)", "Zn": "4 Ga (3 at 2.66 and 1 at 2.95 Å) and 6 La at 3.14 to 3.39 Å", "Ga1": "2 Zn at 2.66 Å (121° apart) and 7 La (2 at 3.19, 1 at 3.20 and 4 at 3.30 Å)", "Ga2": "1 Ga at 2.62 Å, 3 Zn (2 at 2.66 and 1 at 2.95 Å) and 6 La at 3.17 to 3.47 Å"}, "shortest_distances_of_other_pairs_Å": {"Zn–Zn": 3.97}, "lowest_mixture_of_other_formulas": [{"formula": "LaZnGa", "space_group": "P6_3mc", "share_of_atoms": 0.75, "formation_energy_eV_per_atom": -0.627, "structure_is_by_analogy": true}, {"formula": "LaGa", "space_group": "Cmcm", "share_of_atoms": 0.25, "formation_energy_eV_per_atom": -0.69, "structure_is_from": "the Materials Project"}], "energy_above_that_mixture_meV_per_atom": 17}, "structure": {"cell": {"a": 4.639, "b": 10.796, "c": 15.224}, "sites": [["La", "4c", 0, 0.1128, 0.25], ["La", "8f", 0, 0.3905, 0.1051], ["Zn", "8f", 0, 0.3055, 0.5982], ["Ga", "4c", 0, 0.816, 0.25], ["Ga", "8f", 0, 0.1096, 0.0367]], "relaxed_in": "r²SCAN", "before_relaxation": {"source": "a guess, made by putting other elements into a known structure and scaling its cell", "space_group": "Cmcm", "cell": {"a": 4.668, "b": 10.856, "c": 15.321}, "sites": [["La", "4c", 0, 0.115, 0.25], ["La", "8f", 0, 0.3972, 0.1085], ["Zn", "8f", 0, 0.302, 0.5971], ["Ga", "4c", 0, 0.8174, 0.25], ["Ga", "8f", 0, 0.1133, 0.0358]]}}, "notes_on_the_results": {"notes": ["DFT reaches this structure both by itself and after a learned potential has taken the relaxation's first steps. No distortion of lower symmetry was looked for, except any that an order of spins or orbitals brings, so the crystal may be unstable against one.", "No lower state came from starting with parallel or opposed spins.", "It has no gap, as the valence and conduction bands overlap, by at least 0.37 eV."]}, "run_times": {"relaxation_and_ground_state": ["The learned potential PET-MAD, first guess at the structure, which DFT may not use (16 atoms): 8 s on 4 vCPUs (Intel Xeon).", "r²SCAN single point, 3 runs (16 atoms): from 20 s (96 k-points, light settings) to 81 s (30 k-points, spin-polarised) on 4 vCPUs (Intel Xeon), summing to 2.9 min.", "r²SCAN single point, 9 runs: from 14 s (16 atoms, 96 k-points, spin-polarised, light settings) to 45 s (32 atoms, 48 k-points, spin-polarised, light settings) on 16 vCPUs (Intel Xeon), summing to 3.6 min.", "r²SCAN relaxation, 2 runs (16 atoms): 11 s (40 k-points, 4 steps) and 23 s (120 k-points, 5 steps) on 16 vCPUs (Intel Xeon).", "r²SCAN single point with band energies, 2 runs (16 atoms, 120 k-points): 13 s (bands at 24 k-points) and 44 s (bands at 150 k-points) on 16 vCPUs (Intel Xeon).", "Together these used 95 vCPU-minutes."]}}